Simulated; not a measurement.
{"formula": "NiSnOS", "space_group": "P-1", "property": "relaxed structure and formation energy", "method": {"name": "r²SCAN", "program": "dft", "known_error": "On compounds other than oxides and halides in our tests, it missed measured formation enthalpies by 0.06 eV per atom and volumes by 1.6% on average. Its competing phases and elements may have used any of our builds. Put on one zero, their energies agreed within 0.13 meV per atom in nine of ten, but about one magnetic run in fifty ended in another state."}, "notes": ["A learned potential took the relaxation's first steps, and DFT finished it. No distortion of lower symmetry was looked for, except any that an order of spins or orbitals brings, so the crystal may be unstable against one.", "The values with spin–orbit coupling rest on a further run, with no atom moved and the spins started along c. All the others leave it out.", "The hull is built from a list of measured and predicted phases of these elements, in the same method. Most of those were relaxed by a learned potential and then loosely by DFT, which in a few left the potential's cell as it was.", "In our tests the cohesive energies of 22 transition metals missed by 0.4 eV per atom on average, and a compound carries its elements' errors in proportion.", "Our list of phases has no other structure of this formula, so none was compared.", "Its gap is called direct or indirect in the zone of the magnetic cell, which is twice as large as the crystal's primitive cell and folds its bands.", "r²SCAN can choose the wrong magnetic order, or give one to a crystal that really has none."], "caution": "Some of these results are doubtful; see the notes after them.", "values": {"formation_energy_eV_per_atom": -0.733, "energy_above_hull_meV_per_atom": 247, "cohesive_energy_eV_per_atom": 4.16, "band_gap_eV": 0.63, "gap_is_direct": false, "least_direct_gap_eV": 0.94, "density_g_per_cm3": 5.58, "volume_Å3_per_atom": 16.77, "magnetic_order": "antiferromagnetic", "kind_of_order_is_decided_in_this_method": true, "net_moment_μB_per_formula_unit": 0.0, "formation_energy_with_spin_orbit_eV_per_atom": -0.727, "band_gap_with_spin_orbit_eV": 0.63, "dimensions_of_bonding": 3, "is_polar": false, "nearest_neighbours_Å": {"Ni–O": 1.98, "Sn–O": 2.05, "Ni–S": 2.3}, "neighbours": {"Ni": "1 O at 1.98 Å and 4 S at 2.30 to 2.55 Å [NiOS₄ square pyramid]", "Sn": "3 O (1 at 2.05, 1 at 2.23 and 1 at 2.71 Å, the nearest two 79° apart) and 1 S at 2.65 Å [distorted SnO₂S trigonal pyramid]", "O": "1 Ni at 1.98 Å and 3 Sn (1 at 2.05, 1 at 2.23 and 1 at 2.71 Å)", "S": "4 Ni at 2.30 to 2.55 Å and 1 Sn at 2.65 Å"}, "shortest_distances_of_other_pairs_Å": {"Ni–Sn": 2.96, "Sn–Sn": 3.3, "Ni–Ni": 3.39}, "lowest_mixture_of_other_formulas": [{"formula": "SnO2", "space_group": "P4_2/mnm", "share_of_atoms": 0.375, "formation_energy_eV_per_atom": -1.869, "structure_is_from": "the Materials Project"}, {"formula": "NiSnS", "space_group": "P2_13", "share_of_atoms": 0.375, "formation_energy_eV_per_atom": -0.421, "structure_is_by_analogy": true}, {"formula": "NiS", "space_group": "P6_3/mmc", "share_of_atoms": 0.25, "formation_energy_eV_per_atom": -0.486}], "energy_above_that_mixture_meV_per_atom": 247}, "structure": {"cell": {"a": 4.623, "b": 4.908, "c": 6.314, "alpha": 69.44, "beta": 89.71, "gamma": 89.98}, "sites": [["Ni", "2i", 0.2494, 0.2666, 0.4625], ["Sn", "2i", 0.2879, 0.7869, 0.906], ["O", "2i", 0.2678, 0.3668, 0.1297], ["S", "2i", 0.2471, 0.7318, 0.504]], "relaxed_in": "r²SCAN", "before_relaxation": {"source": "a calculated one from the Open Quantum Materials Database", "space_group": "P4/nmm", "origin_choice": 2, "cell": {"a": 4.545, "c": 7.124}, "sites": [["Ni", "2c", 0.25, 0.25, 0.1019], ["Sn", "2c", 0.25, 0.25, 0.6573], ["O", "2c", 0.25, 0.25, 0.3779], ["S", "2a", 0.75, 0.25, 0]]}}, "notes_on_the_results": {"notes": ["The crystal's relaxation began in space group P4/nmm with 8 atoms in the primitive cell, and didn't keep that symmetry.", "The formation energy is relative to ferromagnetic fcc Ni, grey Sn, O₂ molecules and orthorhombic S₈.", "Without a U, the gap in r²SCAN of a compound with moments on an open d shell can be several times too narrow."]}, "run_times": {"relaxation_and_ground_state": ["The learned potential PET-OMat, first guess at the structure, which DFT may not use (8 atoms): 8 s on 4 vCPUs (Intel Xeon).", "r²SCAN single point, 32 runs: from 11 s (8 atoms, 64 k-points, spin-polarised) to 1.8 min (16 atoms, 144 k-points, spin-polarised) on 4 vCPUs, summing to 21 min.", "r²SCAN single point, 23 runs (spin-polarised): from 8 s (16 atoms, 196 k-points, light settings) to 28 s (16 atoms, 324 k-points) on 16 vCPUs, summing to 6.0 min.", "r²SCAN relaxation, 10 runs (spin-polarised): from 15 s (8 atoms, 256 k-points, 8 steps) to 75 s (16 atoms, 128 k-points, 18 steps) on 16 vCPUs (AMD EPYC), summing to 5.6 min.", "r²SCAN relaxation, 2 runs (16 atoms, 80 k-points, spin-polarised): 63 s (2 steps) and 84 s (6 steps) on 4 vCPUs (Intel Xeon).", "r²SCAN single point with band energies (16 atoms, 144 k-points, bands at 278 k-points, spin-polarised): 34 s on 16 vCPUs (Intel Xeon).", "r²SCAN single point with band energies, 3 runs (16 atoms, spin-polarised): from 28 s (48 k-points, bands at 12 k-points) to 3.5 min (144 k-points, bands at 45 k-points) on 4 vCPUs (Intel Xeon), summing to 6.8 min.", "r²SCAN+SOC single point with band energies (16 atoms, 48 k-points, bands at 12 k-points): 10 min on 4 vCPUs (Intel Xeon).", "Together these used 5.9 vCPU-hours."]}}